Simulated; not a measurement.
{"formula": "MoPdPt", "space_group": "Pmmn", "property": "Bader charges", "method": {"name": "r²SCAN, with Bader's analysis of the density", "program": "our DFT code", "known_error": "In our tests on over 100 crystals, our DFT code's and VASP's mean charges of an element differed by 0.01 e in the median, and by about 0.3 e at most, in perchlorates, where our DFT code's match a calculation with all the electrons."}, "notes": ["A Bader charge is not an oxidation state: in a salt it's usually smaller, and in an alloy it also counts how the atoms share the space.", "Our own script averages the atoms' charges, and gives any maximum of the density on a bond between two like atoms of a non-metal or metalloid to those atoms.", "Electrons between the atoms, as in an electride, count as an atom's unless the density has a maximum there.", "The values leave out spin–orbit coupling."], "values": {"mean_charges_e": {"Mo": 0.99, "Pd": -0.39, "Pt": -0.6}, "mean_basin_volumes_Å3": {"Mo": 13.1, "Pd": 15.2, "Pt": 16.6}}, "structure": {"origin_choice": 2, "cell": {"a": 2.755, "b": 3.945, "c": 8.263}, "sites": [["Mo", "2a", 0.25, 0.25, 0.2486], ["Pd", "2a", 0.25, 0.25, 0.5815], ["Pt", "2a", 0.25, 0.25, 0.9099]], "relaxed_in": "r²SCAN", "starting_structure": "a calculated one from the Open Quantum Materials Database"}, "ground_state": {"method": "r²SCAN", "program": "our DFT code", "energy_above_hull_meV_per_atom": 14, "magnetic_order": "none"}, "notes_on_the_results": {"notes": ["The remaining notes are on the crystal's structure and ground state.", "The crystal lies 14 meV per atom above another structure of this formula, one from OQMD in space group Imm2."]}, "run_times": {"this_property": ["Our DFT code, r²SCAN single point with Bader charges (6 atoms, 936 k-points): 19 s on 4 vCPUs (Intel Xeon)."]}}